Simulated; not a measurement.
{"fragment": "Al(CH3CH(CH2)CH3)(CH3CH(CH3)O)", "formula": "AlC7H16O", "abbreviations": {"CH3CH(CH2)CH3": "isobutyl, C4H9"}, "face": "γ-TiAl(110)", "about": "Part of a network of reactions for the thermal atomic layer deposition of TiAl on itself. The slab was cut from the crystal at rev-vdW-DF2's lattice (a = 2.808, c = 4.064 Å), and is 8.4 Å thick, with its lowest 57% of atoms held and Al outermost. Its indices are those of the usual four-atom cell, whose a is √2 times that one. In rev-vdW-DF2 it had the lowest surface energy, by only 1 to 3%, of 8 endings of 5 low-index faces that aren't polar, each in its smallest cell, at chemical potentials midway between those of the film's equilibria with its two neighbouring solids. In rev-vdW-DF2's tests of this slab with Cl, CO and an adatom, a finer k-mesh than the energies' moved an energy of adsorption by up to 0.02 eV (1.3%), a wider cell (where the site was the same) by 0.02 eV (1.4%), and more held layers by 0.09 eV (6.0%), where the percentages are of those energies' mean size. The film is taken to be this form of the crystal, though it may grow in another, or be amorphous. The clean slab has no moment in rev-vdW-DF2, but r²SCAN+rVV10 has a magnetic state that is 5 meV an atom lower, which isn't used.", "method": "Plane-wave PAW DFT. rev-vdW-DF2 made the structures and vibrations, from starts that learned potentials proposed, and r²SCAN+rVV10, optB88-vdW and RPBE are single points on those structures. optB88-vdW is close kin to rev-vdW-DF2, so their agreement shows little, and RPBE has no dispersion, so it binds large fragments too weakly. A star marks what is adsorbed. Each fragment is alone in its cell on a clean face, where a film that grows is crowded and rough. Energies are electronic, with no zero-point energy unless they say so. The slab is Al48Ti36, with its lowest 48 atoms held, in a cell of 1.37 nm² by 27.5 Å, with a dipole correction. Its k-mesh is 2×2 shifted for structures and 3×3 for energies, which are extrapolated from a Gaussian smearing of 0.2 eV. Each energy had a search for lower electronic states. rev-vdW-DF2's also tested for a magnet, and the other methods have spin only where it found one. Free molecules and solids were relaxed in rev-vdW-DF2 too, in cells and meshes of their own, and each method has one cutoff for them and the slab. Atoms count as bonded within 1.22 times the sum of their covalent radii plus 0.1 Å, and hollows of different stacking aren't told apart. Wavenumbers are with the slab held still, so by the reduced mass the stretch of a bond to one of its atoms is too low, by up to about half where that atom is much the lighter.", "search": "The learned potential PET-MAD relaxed 112 starts, which were made by docking it at random sites. It then tried 96 changes to the lowest. Another learned potential relaxed 144 more starts. DFT relaxed 5 of the proposed structures.", "known_errors": ["Against 9 binding energies of H, O and small molecules on Ru, Rh and Ir, derived from measurements, the mean absolute error was 0.33 eV (29% of the mean size) in rev-vdW-DF2, 0.49 (43%) in r²SCAN+rVV10, 0.33 (29%) in optB88-vdW and 0.29 (25%) in RPBE. In rev-vdW-DF2, all of them were too strong. RPBE's error is mostly that of NH₃ and two alkanes, which it binds too weakly or not at all. In rev-vdW-DF2, 7 differences between them of over 0.2 eV (0.61 on average) were 25% off, and 100% had the right sign. So rev-vdW-DF2 missed our pass mark (0.2 eV and 25%, with differences under 50% off and 85% right in sign). Trends between faces are barely tested. No measured case had a halogen, a precursor or a large ligand, or was on Mo or a compound.", "In all 26 whole reactions that were checked against tabulated enthalpies (of metal halides, carbonyls and RuO₄), all four methods put the way from the gaseous precursor to the film too far uphill, by a mean 1.6 to 1.9 eV a molecule (47% to 57% of the mean size). Their spread doesn't show this error, and how it's shared among the steps is unknown.", "A random 75 early fragments were searched again, about three times as hard and from another seed. In rev-vdW-DF2 that found a state over 0.1 eV lower (3% of a mean formation energy) in 6 of them, by at most 0.8 eV. The larger ones among them had had about 50 to 65 starts on PET-MAD, where later ones have 112."], "first_starts_that_became_something_else_on_PET-MAD": {"Al(CH3CH(CH3)O)* + CH3CH(CH2)CH3*": 1}, "formation_energy_eV": {"reaction": "Al(solid) + 7 CH4(g) + H2O(g) → Al(CH3CH(CH2)CH3)(CH3CH(CH3)O)* + 7 H2(g)", "rev-vdW-DF2": 1.92, "r²SCAN+rVV10": 2.34, "optB88-vdW": 1.62, "RPBE": 4.23, "range": "2.61 eV, 103% of their mean size (0.72 eV without RPBE)", "signs": "agree"}, "in_rev-vdW-DF2": {"bonded": "Al to 4 Al and 1 Ti; O to 1 Al", "bonds_to_the_slab_Å": {"Al1–Ti(s)": [2.69], "Al1–Al(s)": [2.79, 2.88, 2.92, 3.01], "O25–Al(s)": [1.89]}, "own_bonds_Å": {"Al1–C2": 2.0, "C2–C5": 1.54, "C5–C7": 1.53, "C5–C11": 1.53, "C15–C19": 1.52, "C19–C21": 1.52, "Al1–O25": 1.88, "C19–O25": 1.46}, "bader_charge_e": -0.53, "bader_charges_e": {"Al1": 1.2, "C2": -0.67, "C5": 0.08, "C7": 0.02, "C11": 0.02, "C15": 0.01, "C19": 0.46, "C21": 0.02, "O25": -1.47}, "work_function_eV": {"clean": 4.29, "with_it": 3.85}, "d_band_centre_of_the_bonded_atoms_when_clean_eV": 1.13, "largest_move_of_a_slab_atom_Å": 0.22, "poses_and_their_eV_above_it_on_the_structures_mesh": [["Al to 4 Al and 1 Ti; O to 1 Al", 0.0], ["Al to 4 Al and 1 Ti; O to 1 Al", 0.02]], "structure_Å": "Al1 0.00 0.00 1.41; C2 -0.73 0.89 3.04; H3 -1.83 0.98 2.92; H4 -0.59 0.26 3.94; C5 -0.13 2.29 3.29; H6 -0.17 2.86 2.34; C7 -0.95 3.08 4.32; H8 -0.53 4.09 4.48; H9 -0.96 2.56 5.30; H10 -2.00 3.18 3.99; C11 1.33 2.20 3.72; H12 1.95 1.67 2.98; H13 1.43 1.67 4.68; H14 1.78 3.20 3.85; C15 3.33 -1.65 3.33; H16 3.73 -2.40 2.62; H17 3.79 -0.68 3.09; H18 3.64 -1.95 4.34; C19 1.82 -1.58 3.25; H20 1.45 -0.82 3.96; C21 1.14 -2.91 3.54; H22 1.50 -3.69 2.86; H23 1.36 -3.23 4.57; H24 0.05 -2.83 3.43; O25 1.42 -1.11 1.92; Ti(s) -0.06 0.04 -1.28; Al(s) 2.00 1.46 -0.05; Al(s) -2.21 1.43 -0.05; Al(s) 2.06 -1.41 0.17; Al(s) -2.18 -1.35 0.00"}, "run_times": ["a search for a fragment's poses with the learned potential PET-MAD (109 atoms): 2,206 s on 16 vCPUs (Intel Xeon).", "relaxations with a learned potential, and not DFT (109 atoms): 37 s on one shared H100.", "rev-vdW-DF2 relaxation of a slab, 6 runs (84 to 109 atoms): 24 to 626 s each on 16 vCPUs (AMD EPYC, Intel Xeon).", "rev-vdW-DF2 single point on a slab, with a search for lower electronic states, 3 runs (84 to 109 atoms): 22 to 344 s each on 16 vCPUs (AMD EPYC).", "r²SCAN+rVV10 single point on a slab, with a search for lower electronic states, 2 runs (84 to 109 atoms): 122 to 156 s each on 16 vCPUs (AMD EPYC).", "optB88-vdW single point on a slab, with a search for lower electronic states, 2 runs (84 to 109 atoms): 37 to 66 s each on 16 vCPUs (AMD EPYC).", "RPBE single point on a slab, with a search for lower electronic states, 2 runs (84 to 109 atoms): 27 to 52 s each on 16 vCPUs (AMD EPYC).", "rev-vdW-DF2 force constants of an adsorbate by finite differences in the DFT code, 5 runs (109 atoms): 464 to 1,484 s each on 16 vCPUs (AMD EPYC, Intel Xeon)."]}